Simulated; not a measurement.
{"formula": "Sr5(BO3)3F", "space_group": "Pnma", "property": "dielectric response", "method": {"name": "r²SCAN perturbation theory, at 0 K", "program": "dft", "known_error": "In our tests against measurements, in r²SCAN, electronic permittivities of main-group and closed-shell compounds were typically 4% too high (65 crystals), and static ones under 20 were 4% off (85, mostly measured at room temperature)."}, "notes": ["The indices and the reflectance, at normal incidence, hold well below the gap and above the vibrations, and the polarisability is by Clausius and Mossotti's relation. A single permittivity is a mean over directions, and the single index and the reflectance follow from the mean electronic permittivity. The principal indices are listed lowest first, and the birefringence is their spread.", "Tensors have x along a and y in the plane of a and b, and a Born tensor is that of the atom at its site's listed position, with a row for each direction of the field. An element's sites are numbered in the structure's order.", "The listed frequencies are harmonic, at Γ and transverse, with each degenerate set given once. Stability away from Γ wasn't calculated.", "The remaining notes are on the crystal's structure and ground state.", "The gap in r²SCAN is typically 20 to 30% too narrow, by our tests."], "values": {"static_permittivity": 9.93, "electronic_permittivity": 2.84, "ionic_permittivity": 7.1, "refractive_index": 1.68, "principal_refractive_indices": [1.67, 1.683, 1.7], "birefringence": 0.03, "reflectance_below_the_gap": 0.065, "electronic_polarisability_Å3_per_formula_unit": 22.6, "static_permittivity_tensor": [[8.41, 0, 0], [0, 12.6, 0], [0, 0, 8.84]], "electronic_permittivity_tensor": [[2.79, 0, 0], [0, 2.83, 0], [0, 0, 2.89]], "born_charges_e": [{"site": "Sr1", "mean": 2.53, "tensor": [[2.59, 0, 0.08], [0, 2.54, 0], [0.09, 0, 2.46]]}, {"site": "Sr2", "mean": 2.43, "tensor": [[2.64, -0.09, -0.17], [-0.03, 2.33, 0.02], [-0.07, 0.05, 2.32]]}, {"site": "Sr3", "mean": 2.41, "tensor": [[2.17, -0.04, -0.08], [-0.01, 2.46, 0.04], [-0.11, 0, 2.62]]}, {"site": "B1", "mean": 1.86, "tensor": [[2.48, 0, -0.04], [0, 0.72, 0], [-0.07, 0, 2.39]]}, {"site": "B2", "mean": 1.89, "tensor": [[1.08, -0.87, -0.51], [-0.91, 2.08, -0.47], [-0.47, -0.44, 2.51]]}, {"site": "O1", "mean": -1.8, "tensor": [[-2.37, 0, -0.3], [0, -1.34, 0], [-0.29, 0, -1.69]]}, {"site": "O2", "mean": -1.85, "tensor": [[-1.68, 0, 0.06], [0, -1.55, 0], [0.04, 0, -2.33]]}, {"site": "O3", "mean": -1.86, "tensor": [[-2.39, 0, 0.36], [0, -1.46, 0], [0.36, 0, -1.73]]}, {"site": "O4", "mean": -1.8, "tensor": [[-1.74, 0.29, 0.22], [0.34, -1.71, -0.2], [0.23, -0.2, -1.97]]}, {"site": "O5", "mean": -1.86, "tensor": [[-1.59, 0.43, 0.18], [0.53, -2.19, -0.4], [0.22, -0.39, -1.81]]}, {"site": "O6", "mean": -1.85, "tensor": [[-1.35, -0.01, 0.24], [0.02, -1.74, 0.41], [0.25, 0.41, -2.46]]}, {"site": "F", "mean": -1.32, "tensor": [[-1.03, 0, -0.07], [0, -1.37, 0], [-0.02, 0, -1.54]]}], "infrared_active_frequencies_cm-1": [61, 81, 86, 93, 98, 105, 108, 109, 110, 113, 115, 120, 132, 136, 143, 143, 150, 154, 156, 169, 174, 175, 181, 185, 187, 197, 199, 202, 208, 210, 215, 221, 223, 224, 233, 247, 248, 248, 250, 258, 260, 270, 281, 284, 289, 298, 303, 309, 317, 324, 328, 337, 581, 582, 586, 589, 591, 593, 594, 600, 603, 605, 755, 757, 758, 775, 919, 919, 919, 936, 940, 1224, 1242, 1253, 1265, 1286, 1286, 1286, 1291, 1302, 1327], "permittivity_that_each_adds": [0.44, 0.47, 0.21, 0.02, 0.0, 0.06, 0.13, 0.05, 0.0, 0.0, 0.12, 0.16, 0.01, 0.05, 0.22, 0.07, 0.01, 0.41, 0.07, 0.14, 0.09, 0.62, 0.15, 0.05, 0.05, 0.03, 0.39, 0.01, 0.48, 0.01, 0.42, 0.0, 0.07, 0.37, 0.1, 0.04, 0.19, 0.04, 0.25, 0.27, 0.01, 0.17, 0.07, 0.08, 0.01, 0.05, 0.0, 0.0, 0.0, 0.0, 0.0, 0.06, 0.0, 0.0, 0.0, 0.0, 0.0, 0.0, 0.01, 0.0, 0.0, 0.0, 0.0, 0.0, 0.03, 0.03, 0.0, 0.0, 0.0, 0.0, 0.0, 0.13, 0.01, 0.01, 0.05, 0.02, 0.01, 0.06, 0.0, 0.0, 0.01], "other_optical_frequencies_cm-1": [43, 49, 54, 58, 73, 74, 77, 80, 82, 85, 94, 95, 97, 98, 100, 102, 107, 110, 113, 117, 122, 123, 124, 126, 127, 131, 132, 133, 139, 139, 145, 145, 154, 158, 159, 164, 166, 174, 175, 175, 176, 177, 182, 186, 191, 191, 195, 201, 202, 204, 204, 207, 209, 209, 215, 215, 220, 224, 225, 226, 226, 237, 238, 239, 240, 246, 246, 256, 256, 259, 260, 261, 263, 266, 269, 275, 276, 281, 282, 285, 287, 290, 294, 306, 316, 319, 329, 337, 342, 579, 581, 585, 586, 586, 588, 594, 595, 596, 600, 602, 602, 606, 610, 755, 773, 774, 774, 774, 777, 777, 784, 919, 922, 922, 923, 923, 936, 939, 1220, 1220, 1225, 1228, 1229, 1241, 1251, 1251, 1252, 1253, 1274, 1285, 1288, 1292], "highest_polar_longitudinal_frequency_cm-1": 1347}, "structure": {"cell": {"a": 7.23, "b": 14.07, "c": 9.818}, "sites": [["Sr", "4c", 0.2111, 0.25, 0.0195], ["Sr", "8d", 0.0288, 0.6126, 0.2532], ["Sr", "8d", 0.2483, 0.6199, 0.8741], ["B", "4c", 0.2179, 0.25, 0.6107], ["B", "8d", 0.1994, 0.0387, 0.0615], ["O", "4c", 0.0563, 0.25, 0.5373], ["O", "4c", 0.2153, 0.25, 0.7518], ["O", "4c", 0.3853, 0.25, 0.5447], ["O", "8d", 0.092, 0.0899, 0.1518], ["O", "8d", 0.219, 0.0449, 0.6041], ["O", "8d", 0.2231, 0.0694, 0.9286], ["F", "4c", 0.3656, 0.25, 0.2358]], "relaxed_in": "r²SCAN", "starting_structure": "a measured one from the Crystallography Open Database"}, "ground_state": {"method": "r²SCAN", "program": "dft", "energy_above_hull_meV_per_atom": 3, "magnetic_order": "none"}, "notes_on_the_results": {"notes": ["Of the 7.10 that the ions add to the mean permittivity, 0.62 comes from the vibration at 175 cm⁻¹ (kinetic energy 50% O and 43% Sr). The lowest vibration that adds 0.1 or more is at 61 cm⁻¹ (80% Sr and 15% O), and adds 0.44. The polar vibrations' mean frequency, weighted by what each adds and taken over inverse squares, is 134 cm⁻¹.", "The lowest optical vibration's kinetic energy is 64% Sr and 24% O, and the highest one's 71% B and 29% O.", "The structure's symmetry forbids piezoelectricity."]}, "run_times": {"this_property": ["r²SCAN DFPT Γ-point phonons, permittivity and Born charges with their ground state (72 atoms, 12 k-points, further k-points of its own for the field's response): 5.1 min on 16 vCPUs (AMD EPYC)."]}}